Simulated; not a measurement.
{"property": "capture of carriers at a defect's level", "host": "monoclinic HfO₂", "formula": "HfO2", "space_group": "P2_1/c", "defect": "S on a site of O next to Ta on a site of Hf", "symbol": "S_O–Ta_Hf", "level": "(0/-1)", "lies_on": "site 2 of O's 2 kinds (3 Hf at a mean 2.08 Å in the crystal)", "series": ["Capture at the levels of S_O–Ta_Hf in monoclinic HfO₂", "Capture at the (0/-1) level of S_O in monoclinic HfO₂, alone and with a neighbouring defect", "Capture at the (0/-1) level of Ta_Hf in monoclinic HfO₂, alone and with a neighbouring defect"], "method": "Every value is calculated by DFT, and not measured, in our plane-wave PAW DFT code. Each is under its method's name: the screened hybrid HSE06; DD-r²SCAN, which is r²SCAN with a share of 1/ε∞ = 0.22 of unscreened exact exchange; the middle-range hybrid HISS; or plain r²SCAN, whose gap is too narrow. The cell has 144 sites, on r²SCAN's lattice, with one mean-value k-point and smooth cutoffs centred on 510 eV (HSE06 and HISS) and 540 eV (DD-r²SCAN and r²SCAN). Each charge's start came from a search of many sites, shapes and spins in r²SCAN and HSE06, on an earlier build. HSE06 relaxed those starts. To find two states that a downhill path joins, one charge's structure is then given the other charge and relaxed. Each method relaxed both states at those spins, and followed each along the line through the minima, with closed shells kept unpolarised. Lower electronic states were searched for at both minima's structures, and not at the other points. The points take a looser SCF tolerance than the default, which moved a test's energy by under 0.2 meV. Where the carrier leaves its orbital on the defect, the difference of the two curves is extended as a straight line. Levels have Kumagai and Oba's correction (Phys. Rev. B 89, 195205), and count from that method's own band edges. The ions beyond the cell are added, as a second vibration that a point charge displaces, to the relaxation energies, Huang–Rhys factors, light, barriers and cross-sections. Cross-sections follow Alkauskas, Yan and Van de Walle (Phys. Rev. B 90, 075202), on each method's anharmonic curves. All take HSE06's electron–phonon coupling with the bands within 26 meV of the edge, uncorrected for the cell's charge, and a point charge's Sommerfeld factor at HSE06's harmonic mean mass. That analysis is by our own code. There is no spin–orbit coupling, dispersion term, vibrational entropy or narrowing of the gap by vibrations.", "lab_check": {"result": "This kind missed most of the marks that were set before it was compared with measurements. Only its levels passed. The figures are HSE06's, mostly for Si, Ge and GaN, and no gate oxide or silicon nitride was checked.", "levels": "Passed in HSE06 and DD-r²SCAN, and missed in the other two. 55 of 57 were found, and missed by 0.13 eV on average (10% of the gap), and by up to 0.67. DD-r²SCAN's missed by 0.13, HISS's by 0.18 and r²SCAN's by 0.28. Differences within a host missed by 0.14 eV, which is 90% of their mean size, though those over 0.2 eV had the right sign in 93% of pairs. The only three in oxides (Ga₂O₃ and ZnO) were all about 0.4 eV too shallow (34 to 71% of their depth). HSE06's gaps of GaN and AlN are 8% too narrow, and the other hybrids' 5 to 16% too wide. Oxides' gaps may be further off.", "relaxation_energies": "Missed. 20 were too large by 0.17 eV on average (53% of the measured mean), as an offset and not a factor, and the other hybrids' were larger still. In GaN about 0.07 eV of that comes from how the measured ones are defined. Changes within a host were good to 28%, and those over 0.1 eV had the right sign in 96% of pairs. Ten phonon energies were 37% too low, largely as they leave out the ions beyond the cell.", "light": "Missed. All 16 energies were too low, by 0.45 eV on average (17%; DD-r²SCAN's missed by 12% and HISS's by 11%) and by up to 1.3 in ZnO, though changes over 0.2 eV within a host all had the right sign. Ten widths in GaN were within 11% on average, but their order was unreliable.", "cross_sections": "Missed badly. 30 of 44 got a value. The 16 that release under three times their relaxation energy were off by a median factor of 10, and by up to 10⁵. The other 14 were off by a median factor of about 6,000, and by up to 10¹⁰ or more, nearly all too low, as were all 7 at attractive centres.", "barriers": "Missed. The cross-sections' own had a value for only 11, which missed by 0.02 eV on average, or as much as their size. Of the 16 classical barriers on the curves, 8 were under 0.1 eV, and the rest were 0.12 to 2.3 eV. So a high barrier or a small cross-section here doesn't show that the real capture is slow."}, "known_error": "A random sample, of 69 levels of 25 defects, was repeated in HSE06 in a cell about twice as large, at one k-point. In gaps over 2 eV the levels moved by 0.3% of the gap on average, the relaxation energies by 1.5% of their mean and the barriers by 5% of theirs. In narrower gaps those were 1.3%, 7% and 27%, the last mostly in a few cases. Cross-sections typically moved under twofold, but at worst by over 10⁵ (in Ge). By the later, fuller set of those repeats, about one in nine distances between the minima, and one in seven Huang–Rhys factors, moved by 10% or more. Searching 26 crossings in all coordinates changed their barriers by about 20% of their mean, and lowered 5 by over 0.1 eV. In a small cell, VASP's HSE06 repeated 172 sums of the two relaxation energies to 0.3% of their mean in the wider gaps, and to 0.5% in the narrower. In one more it ended in another electronic state, and was 55% higher. A barrier that rests on an extended curve is rough. Searching 61 defects again, with three times the random moves, found a lower state at 7 of their 183 stable charges (4%).", "definitions": "Q is the mass-weighted distance along the straight line from the higher charge's minimum (x = 0) to the lower's (x = 1). A charge's relaxation energy is its energy at the other's structure above its own minimum. Its phonon energy is from the cell's curvature along Q about that minimum, and its Huang–Rhys factor counts the phonons in its relaxation. A barrier on the curves is the least classical energy at which the two states meet, with the carrier at its band's edge. Tunnelling or a crossing off the line can make a real activation energy far lower, and a repulsive centre's field adds to it. Marcus's is (released − λ)²/4λ, for the mean relaxation energy λ, where the two are within twofold. A capture is inverted if it releases more than the final charge's relaxation energy. Light's energies are vertical ones, between the level and that band's edge. They're given where they lie in the gap and both charges keep the carrier on the defect, and don't show that it glows. A width is at half height, for a Gaussian. It takes one vibration along the line for all those in the cell, and so is narrower than they would give wherever soft and stiff ones both take part. A cross-section is for direct capture by many phonons alone, into one final structure, and is the coefficient over √(3kT/m), with the density-of-states mass. It leaves out capture through excited or hydrogen-like states, other vibrations, Auger capture and light, so a real one can be far larger. The carrier is taken to be in its band, though many oxides trap holes by themselves. A host's atom between the sites, with an empty site beside it, has sometimes just swung aside by about 1 Å, with its bonds whole. A small v is a vacancy.", "notes_with_values_in_HSE06_unless_they_name_another_method": ["In this host HSE06 traps a hole with no defect, about 0.11 eV from its band's edge. So a defect binds one only by as much as its level is deeper than that."], "band_gap_eV": {"HSE06": 5.72, "DD-r²SCAN": 6.58, "HISS": 6.58, "r²SCAN": 4.59}, "level_above_valence_band_eV": {"HSE06": 4.9, "DD-r²SCAN": 5.31, "HISS": 5.56, "r²SCAN": 4.07}, "distance_between_the_minima_u½Å": {"HSE06": 1.35, "DD-r²SCAN": 1.35, "HISS": 1.35, "r²SCAN": 1.31}, "longest_move_of_an_atom_Å": {"HSE06": 0.1, "DD-r²SCAN": 0.11, "HISS": 0.1, "r²SCAN": 0.1}, "part_of_each_relaxation_energy_from_ions_beyond_the_cell_eV": 0.28, "states": [{"charge": 0, "net_spin_μB": 1, "structure_in_HSE06": "One S lies 0.69 Å from a 3-fold site of O, with 1 Ta at 2.32 Å, 3 Hf at 2.38 to 3.07 Å and 8 O at 2.66 to 3.03 Å. One Ta lies on a 7-fold site of Hf, with 6 O at 2.08 to 2.21 Å and 1 S at 2.32 Å. Those two atoms are 2.32 Å apart. Only an atom's twelve nearest neighbours are counted, and others may be as near as the last.", "relaxation_energy_eV": {"HSE06": 0.75, "DD-r²SCAN": 0.79, "HISS": 0.82, "r²SCAN": 0.68}, "phonon_energy_meV": {"HSE06": 47, "DD-r²SCAN": 49, "HISS": 50, "r²SCAN": 45}, "Huang_Rhys_factor": {"HSE06": 13.0, "DD-r²SCAN": 14.0, "HISS": 14.0, "r²SCAN": 12.0}}, {"charge": -1, "net_spin_μB": 2, "structure_in_HSE06": "One S lies 0.70 Å from a 3-fold site of O, with 1 Ta at 2.33 Å, 3 Hf at 2.37 to 3.06 Å and 8 O at 2.68 to 3.03 Å. One Ta lies on a 7-fold site of Hf, with 6 O at 2.14 to 2.23 Å and 1 S at 2.33 Å. Those two atoms are 2.33 Å apart. Only an atom's twelve nearest neighbours are counted, and others may be as near as the last.", "relaxation_energy_eV": {"HSE06": 0.7, "DD-r²SCAN": 0.75, "HISS": 0.78, "r²SCAN": 0.62}, "phonon_energy_meV": {"HSE06": 44, "DD-r²SCAN": 46, "HISS": 48, "r²SCAN": 41}, "Huang_Rhys_factor": {"HSE06": 13.0, "DD-r²SCAN": 13.0, "HISS": 14.0, "r²SCAN": 11.0}}], "electron_capture": {"reaction": "S_O–Ta_Hf(0) + e⁻ → S_O–Ta_Hf(-1)", "centre": "neutral", "energy_released_eV": {"HSE06": 0.82, "DD-r²SCAN": 1.27, "HISS": 1.02, "r²SCAN": 0.51}, "barrier_on_the_curves_eV": {"HSE06": 0.01, "HISS": 0.02, "r²SCAN": 0.01}, "Marcus's_barrier_eV": {"HSE06": 0.0, "DD-r²SCAN": 0.08, "HISS": 0.02, "r²SCAN": 0.01}, "emitted_light_eV": {"HSE06": 0.12, "DD-r²SCAN": 0.52, "HISS": 0.24}, "absorbed_light_that_frees_the_carrier_eV": {"HSE06": 1.56, "DD-r²SCAN": 2.06, "HISS": 1.84, "r²SCAN": 1.19}, "direct_multiphonon_cross_section_at_300_K_cm²": {"HSE06": 4.5e-16, "DD-r²SCAN": 6.1e-17, "HISS": 3e-16, "r²SCAN": 3.9e-16}, "its_range_among_the_hybrids_in_decades": 0.9, "in_HSE06": {"coupling_eV_per_u½Å": 0.0091, "coupling_taken_at": "S_O–Ta_Hf(-1)", "Sommerfeld_factor_at_300_K": 1.0, "coefficient_at_300_K_cm³_per_s": 4.2e-09, "cross_section_cm²": {"150 K": 6.5e-16, "450 K": 3.5e-16}, "its_activation_energy_near_300_K_eV": -0.01}}, "hole_capture": {"reaction": "S_O–Ta_Hf(-1) + h⁺ → S_O–Ta_Hf(0)", "centre": "attractive", "energy_released_eV": {"HSE06": 4.9, "DD-r²SCAN": 5.31, "HISS": 5.56, "r²SCAN": 4.07}, "barrier_rests_on_an_extended_curve_in": "HSE06, DD-r²SCAN, HISS and r²SCAN", "barrier_on_the_curves_eV": {"HSE06": "over 2.5", "DD-r²SCAN": "over 2.5", "HISS": "over 2.5", "r²SCAN": "over 2.5"}, "Marcus's_barrier_eV": {"HSE06": "over 2.5", "DD-r²SCAN": "over 2.5", "HISS": "over 2.5", "r²SCAN": "over 2.5"}, "emitted_light_eV": {"HSE06": 4.16, "DD-r²SCAN": 4.52, "HISS": 4.74, "r²SCAN": 3.39}, "its_width_at_0_K_eV": {"HSE06": 0.5, "DD-r²SCAN": 0.52, "HISS": 0.53, "r²SCAN": 0.48}, "absorbed_light_that_frees_the_carrier_eV": {"HSE06": 5.6, "DD-r²SCAN": 6.06, "HISS": 6.34}, "doubts_on_the_cross_section": "In HSE06 the capture releases over three times its relaxation energy, where one vibration gives far too little, and other routes usually take over. An attractive centre often captures much faster through its hydrogen-like states.", "direct_multiphonon_cross_section_at_300_K_cm²": {"HSE06": "under 1e-24", "DD-r²SCAN": "under 1e-24", "HISS": "under 1e-24", "r²SCAN": "under 1e-24"}, "in_HSE06": {"coupling_eV_per_u½Å": 0.01, "coupling_taken_at": "S_O–Ta_Hf(0)", "Sommerfeld_factor_at_300_K": 15.0}}, "agreement_between_methods": {"the_level_lies": {"in the gap's upper half": "HSE06, DD-r²SCAN, HISS and r²SCAN"}, "the_lower_barrier_on_the_curves_is": {"the electron's": "HSE06, DD-r²SCAN, HISS and r²SCAN"}, "the_electron's_capture_is": {"inverted": "HSE06, DD-r²SCAN and HISS", "not inverted": "r²SCAN"}, "the_hole's_capture_is": {"inverted": "HSE06, DD-r²SCAN, HISS and r²SCAN"}, "range_of_λ_among_the_hybrids_as_percent_of_its_mean": 10}, "atoms_in_HSE06": {"orbital_that_takes_the_carrier": "By Löwdin's projections at x = 0.5 and one k-point, which can make like atoms differ, it has 67% on Ta1 (mostly d), and 2% on the half of the atoms that is furthest from the defect.", "bonds_and_near_distances_that_change_most_Å_from_0_to_-1": ["Hf4–O5 2.346 → 2.235", "O5–Ta1 2.142 → 2.230", "O3–Ta1 2.105 → 2.183", "Hf3–O3 2.240 → 2.184", "O1–Ta1 2.081 → 2.137", "O4–Ta1 2.109 → 2.163"], "columns": "atom | place at x = 0, in Å from the defect's middle | move to x = 1, in Å | moments at x = 0 and 1, in μB | Bader charges likewise", "nearest_atoms": ["S1 | -1.07 -0.43 0.14 | 0.00 0.01 0.01 | 0.04 0.07 | -1.13 -1.17", "Ta1 | 1.07 0.43 -0.14 | 0.02 -0.01 0.00 | 0.67 1.26 | 2.58 2.17", "O1 | 0.22 0.91 -1.97 | -0.01 0.02 -0.04 | 0.00 0.02 | -1.35 -1.35", "O2 | -0.12 2.03 0.49 | -0.01 0.04 -0.01 | 0.03 0.04 | -1.34 -1.35", "O3 | 2.06 1.34 1.49 | 0.05 0.05 0.05 | 0.02 0.06 | -1.39 -1.41", "O4 | 2.58 1.47 -1.18 | 0.05 0.02 -0.04 | 0.04 0.06 | -1.40 -1.41", "O5 | 1.56 -1.11 1.27 | -0.01 -0.09 0.05 | 0.02 0.04 | -1.39 -1.40", "O6 | 1.95 -1.21 -1.32 | 0.01 -0.04 -0.01 | 0.02 0.04 | -1.40 -1.41", "Hf1 | -2.18 -2.52 0.39 | 0.01 0.02 0.00 | 0.01 0.03 | 2.67 2.65", "Hf2 | -1.61 -0.10 -2.33 | 0.02 0.01 0.01 | 0.01 0.02 | 2.71 2.69", "O7 | -3.15 -1.30 -1.35 | -0.01 0.00 0.00 | 0.00 0.00 | -1.41 -1.41", "O8 | -1.46 -1.91 2.42 | -0.01 -0.01 0.01 | 0.00 0.00 | -1.36 -1.36", "Hf3 | 3.10 2.92 0.29 | -0.02 -0.03 0.00 | 0.02 0.06 | 2.76 2.75", "Hf4 | 0.39 -2.74 2.49 | 0.01 0.02 0.00 | 0.00 0.01 | 2.77 2.77"]}, "curves_in_HSE06": {"columns": "x | Q in u½Å | the cell's energy in eV above its own minimum, of S_O–Ta_Hf(0) | of S_O–Ta_Hf(-1). Brackets mark a point that the curve leaves out, as one charge's electrons are changing their state there or before it, and a dash one that wasn't obtained.", "points": ["-2.28 | -3.09 | 2.552 | –", "-1.68 | -2.28 | 1.403 | –", "-1.11 | -1.51 | 0.606 | (1.520)", "-0.55 | -0.74 | 0.144 | 0.968", "0.00 | 0.00 | 0.000 | 0.414", "0.25 | 0.34 | 0.029 | 0.234", "0.50 | 0.68 | 0.117 | 0.105", "0.75 | 1.01 | 0.262 | 0.026", "1.00 | 1.35 | 0.462 | 0.000", "1.58 | 2.14 | 1.135 | 0.141", "2.19 | 2.96 | 2.156 | 0.601", "2.81 | 3.81 | 3.509 | 1.402", "3.47 | 4.69 | (5.259) | 2.603"]}, "host_crystal": {"primitive_cell_Å": ["5.1136 0.0000 -0.0068", "0.0000 5.1816 0.0000", "-0.8647 0.0000 5.2237"], "supercell_matrix": [[-1, 2, -1], [1, 2, 1], [2, -1, -1]], "nearest_image_Å": 12.4, "means_over_directions_in_r²SCAN": {"optical_permittivity": 4.55, "static_permittivity": 17.6, "mean_longitudinal_optical_phonon_meV": 83}, "masses_of_one_band_and_valley_in_HSE06": {"electron": {"density_of_states": 1.6, "harmonic_mean": 1.3}, "hole": {"density_of_states": 3.1, "harmonic_mean": 2.7}}}, "run_times": ["HSE06 relaxation and search for lower electronic states in our DFT code, 3 runs (144 atoms): 44 to 59 s each on one H100.", "HSE06 in our DFT code: both charges' relaxations, the points of both curves, and the searches for lower electronic states (144 atoms): 354 s on one H100.", "HSE06 relaxation of the perfect supercell, and band edges in the primitive cell, in our DFT code (144 atoms): 19 s on one H200.", "HSE06 electron–phonon couplings with the band edges in our DFT code (144 atoms): 226 s on one H100.", "DD-r²SCAN in our DFT code: both charges' relaxations, the points of both curves, and the searches for lower electronic states (144 atoms): 433 s on one H100.", "DD-r²SCAN relaxation of the perfect supercell, and band edges in the primitive cell, in our DFT code (144 atoms): 17 s on one H200.", "HISS in our DFT code: both charges' relaxations, the points of both curves, and the searches for lower electronic states (144 atoms): 420 s on one H100.", "HISS relaxation of the perfect supercell, and band edges in the primitive cell, in our DFT code (144 atoms): 49 s on one H200.", "r²SCAN in our DFT code: both charges' relaxations, the points of both curves, and the searches for lower electronic states (144 atoms): 1,837 s on 32 vCPUs (AMD EPYC 9755).", "r²SCAN relaxation of the perfect supercell, and band edges in the primitive cell, in our DFT code (144 atoms): 20 s on 32 vCPUs (AMD EPYC)."]}